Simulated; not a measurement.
{"step": "H2* → 2 H*", "covered_by": "O*, 8 in the cell, or 7.9 a nm²", "face": "Ru(0001)", "about": "Part of a network of reactions for the thermal atomic layer deposition of Ru on itself. The slab was cut from the crystal at rev-vdW-DF2's lattice (a = 2.711, c = 4.276 Å), and is 6.4 Å thick, with its lowest 50% of atoms held. In rev-vdW-DF2's tests of this slab with Cl, CO and an adatom, a finer k-mesh than the energies' moved an energy of adsorption by up to 0.01 eV (0.5%), a wider cell (where the site was the same) by 0.01 eV (0.6%), and more held layers by 0.07 eV (3.3%), where the percentages are of those energies' mean size.", "method": "Plane-wave PAW DFT in our DFT code. rev-vdW-DF2 made the structures and vibrations, from starts that learned potentials proposed, and r²SCAN+rVV10, optB88-vdW and RPBE are single points on those structures. optB88-vdW is close kin to rev-vdW-DF2, so their agreement shows little. RPBE has no dispersion, so it binds large fragments too weakly, to the slab and to each other. A star marks what is adsorbed. Energies are electronic, with no zero-point energy unless they say so. PET-MAD ran with D3 dispersion. The slab is Ru64, with its lowest 32 atoms held, in a cell of 1.02 nm² by 22.5 Å, with a dipole correction. Its k-mesh is 2×2 shifted for structures and 3×3 shifted for energies, which are extrapolated from a Gaussian smearing of 0.2 eV. Each energy had a search for lower electronic states. rev-vdW-DF2's also tested for a magnet, and the other methods have spin only where it found one. In a bond or a structure the slab's atoms are marked (s) and the layer's (l), and z is from the slab's highest atom under the layer alone. Atoms count as bonded within 1.22 times the sum of their covalent radii plus 0.1 Å, and hollows of different stacking aren't told apart. Wavenumbers are with the slab held still, so by the reduced mass the stretch of a bond to one of its atoms is too low, by up to about half where that atom is much the lighter. The layer is held still too, so the stretch of a heavy atom's bond to one of its light atoms can be several times too low. The layer's copies are spectators, and whatever the equation names is added to them. Every structure has that same count, which stay whole on the slab but are arranged anew, and its energy is taken against the layer alone, as its own search arranged it, which needn't be the lowest way. What is added can squeeze the spectators into the rest of a small cell, which can cost more than on a wide face at this coverage. Only a metal atom that is added, bare or in a complex, may bond to spectators, and not if one of its ligands is their like. Any other bond to one counts as another species, and so as another step. Whether such a layer would form, or last at a process's temperature, isn't tested here. Each reactant and product is at its lowest found, in a cell of its own with the whole layer. But H2* was sought by landing the free molecule, so a lower form may lie behind a barrier. A path may pass through such a form, and the values still count from the given one.", "the_layer_alone_in_rev-vdW-DF2": {"copies_by_their_bonds": {"O to 3 Ru": 8}}, "search": "The learned potential PET-MAD began 18 scans and 40 guesses with the bonds half made, tried tops in 64 further arrangements of the spectators, and refined the lowest. DFT tried 3 of its lowest paths, and a lower one may exist. Moves between sites, of the spectators too, are taken to be faster than the step.", "known_errors": ["Against 15 barriers of small molecules on Ru, Rh, Ir and NiAl, derived from measurements (three are those of functionals that match molecular beams, one of them RPBE), the mean absolute error was 0.41 eV (46% of the mean size) in rev-vdW-DF2, 0.50 (55%) in r²SCAN+rVV10, 0.35 (39%) in optB88-vdW and 0.16 (18%) in RPBE. On average rev-vdW-DF2 put the 7 from the gas 0.56 eV (77%) too low, the 5 splittings on the surface 0.29 eV (31%) too low and the 3 recombinations 0.28 eV (22%) too high. In rev-vdW-DF2, 29 differences between them of over 0.2 eV (0.87 on average) were 58% off, and 86% had the right sign. So rev-vdW-DF2 missed our pass mark (0.2 eV and 25%, with differences under 50% off and 85% right in sign). RPBE met it. Trends between faces are barely tested. No measured case had a halogen, a precursor or a large ligand, or was on Mo or a silicide.", "That check is of clean faces. Among spectators only two values were checked, water's binding among O on Ru and CO's barrier to burning among O on Rh (with 0.44 of a layer, against the measured 0.5), and the mean absolute error was 0.18 eV (20% of the mean size) in rev-vdW-DF2, 0.33 (37%) in r²SCAN+rVV10, 0.18 (21%) in optB88-vdW and 0.27 (30%) in RPBE. These are too few for a pass.", "A lower arrangement may exist. A fragment that is no step's reactant has seldom had such a start.", "Of 161 random states and tops on covered faces, a search twice as long from another seed found one lower by over 0.1 eV for 29 (18%), by 1.12 eV at most, and only a higher one for 25. It found one for 1 of the 2 that had none.", "In 14 random cases with no spin in the narrower cells, VASP's r²SCAN+rVV10 gave the saddles' heights over their two ends within 0.008 eV of this program's on average (1.0% of their mean size), and 0.04 eV at worst."], "outcome": "The top is a saddle that was converged on DFT's forces, with a negative curvature along its mode. DFT relaxations from its two sides gave the structures before and after it. Those could stop at 0.05 eV/Å, so either may be a shelf and no true minimum.", "top_above_the_reactants_eV": {"covered": {"rev-vdW-DF2": 0.16, "r²SCAN+rVV10": 0.16, "optB88-vdW": 0.2, "RPBE": 0.18, "range": "0.04 eV, 23% of their mean size (0.04 eV without RPBE)"}, "clean": {"rev-vdW-DF2": 0.04, "r²SCAN+rVV10": 0.02, "optB88-vdW": 0.05, "RPBE": 0.04}}, "top_above_the_free_molecule_eV": {"covered": {"rev-vdW-DF2": -0.18, "r²SCAN+rVV10": -0.3, "optB88-vdW": -0.05, "RPBE": 0.06, "range": "0.36 eV, 244% of their mean size (0.25 eV without RPBE)", "signs": "differ, but only by RPBE's"}, "clean": {"rev-vdW-DF2": -0.49, "r²SCAN+rVV10": -0.67, "optB88-vdW": -0.39, "RPBE": -0.25}}, "top_above_the_products_eV": {"covered": {"rev-vdW-DF2": 0.24, "r²SCAN+rVV10": 0.28, "optB88-vdW": 0.2, "RPBE": 0.23, "range": "0.08 eV, 34% of their mean size (0.08 eV without RPBE)"}, "clean": {"rev-vdW-DF2": 0.75, "r²SCAN+rVV10": 0.79, "optB88-vdW": 0.72, "RPBE": 0.7}}, "reaction_energy_eV": {"covered": {"rev-vdW-DF2": -0.09, "r²SCAN+rVV10": -0.12, "optB88-vdW": 0.0, "RPBE": -0.05, "range": "0.12 eV, of values near zero (0.12 eV without RPBE)", "signs": "too near zero to tell"}, "clean": {"rev-vdW-DF2": -0.71, "r²SCAN+rVV10": -0.77, "optB88-vdW": -0.67, "RPBE": -0.66}}, "rise_of_the_top_from_the_clean_face_eV": {"rev-vdW-DF2": 0.31, "r²SCAN+rVV10": 0.37, "optB88-vdW": 0.34, "RPBE": 0.3, "range": "0.07 eV, 21% of their mean size (0.06 eV without RPBE)", "signs": "agree"}, "entrance": "PET-MAD pressed the molecule through the layer onto the slab and lifted it off in several ways, and DFT relaxed only the highest point of the lowest one or two, with the height of its centre held and springs that keep its bonds from stretching far, which can raise it. A point whose layer then moved by over 0.8 Å is passed over, so the easiest way in may be lower. It lay 2.0 Å from the slab, and at 0.10 eV against the free molecule in rev-vdW-DF2. So no clear barrier over the gas was seen, but the potential may hide one further in.", "rates": {"about": "By transition-state theory, at kT/h over the highest in free energy of the top and the two sides, with no tunnelling, diffusion or count of equivalent paths. Where two fragments meet, a constant is per site, and is to be multiplied by both coverages. The adsorbate's atoms vibrate harmonically on a rigid slab, with imaginary modes and those under 50 cm⁻¹ raised to that, which understates the entropy of what is loosely bound. They leave out the layer's own vibrations and the entropy of its arrangements.", "°C": [200, 300, 400], "forward": {"rev-vdW-DF2_zero_point_change_to_the_top_eV": -0.09, "rev-vdW-DF2_prefactor_over_the_top_at_300_°C_per_s": "4.9e+12", "log10_rate_constant_per_s": {"rev-vdW-DF2": [11.9, 12.1, 12.2], "r²SCAN+rVV10": [11.9, 12.1, 12.2], "optB88-vdW": [11.4, 11.6, 11.8], "RPBE": [11.6, 11.8, 12.0], "range": [0.5, 0.5, 0.4], "range_without_RPBE": [0.5, 0.5, 0.4]}}, "backward": {"rev-vdW-DF2_zero_point_change_to_the_top_eV": -0.02, "rev-vdW-DF2_prefactor_over_the_top_at_300_°C_per_s": "1.8e+13", "log10_rate_constant_per_s": {"rev-vdW-DF2": [10.8, 11.3, 11.6], "r²SCAN+rVV10": [10.4, 11.0, 11.4], "optB88-vdW": [11.2, 11.6, 11.9], "RPBE": [10.9, 11.4, 11.7], "range": [0.8, 0.6, 0.5], "range_without_RPBE": [0.8, 0.6, 0.5]}}, "from_the_gas": {"about": "Of an ideal gas that is trapped at every collision, and then either leaves or takes this step, on 15 sites a nm². It assumes a free way to where the path begins, which may be a ready hole in the layer, so the real chance may be orders of magnitude lower.", "collisions_per_site_and_s_at_10_Pa": [57000.0, 52000.0, 48000.0], "log10_chance_per_collision_if_the_way_in_is_free": {"rev-vdW-DF2": [-0.2, -0.3, -0.5], "r²SCAN+rVV10": [0.0, 0.0, -0.1], "optB88-vdW": [-1.1, -1.2, -1.2], "RPBE": [-2.3, -2.2, -2.0], "range": [2.3, 2.2, 1.9], "range_without_RPBE": [1.1, 1.2, 1.1]}}}, "in_rev-vdW-DF2": {"apart": {"H2*": "H to 1 Ru (×2)", "H*": "H to 3 Ru"}, "along_the_path": {"before": {"eV_against_the_top_on_the_structures_mesh": -0.16, "parting_H1–H2_Å": 0.85, "bonded": "H to 1 Ru (×2)"}, "top": {"eV_against_the_top_on_the_structures_mesh": 0.0, "parting_H1–H2_Å": 1.26, "bonded": "H to 1 Ru (×2)"}, "after": {"eV_against_the_top_on_the_structures_mesh": -0.09, "parting_H1–H2_Å": 1.89, "bonded": "H to 3 Ru; H to 1 Ru"}}, "at_the_top": {"bonds_to_the_slab_Å": {"H1–Ru(s)": [1.69], "H2–Ru(s)": [1.65]}, "bader_charge_e": -0.11, "bader_charges_e": {"H1": -0.05, "H2": -0.06}, "work_function_eV": {"the_layer_alone": 6.06, "with_it": 6.07}, "wavenumbers_cm-1": "763i 394 417 445 1679 1882", "to_the_nearest_spectators_Å": ["H1–O(l) 2.74", "H1–O(l) 2.80", "H2–O(l) 2.95"], "structure_Å": "H1 0.00 0.00 1.21; H2 -1.07 -0.56 1.54; Ru(s) -0.92 -0.52 -0.10; O(l) 1.78 -2.09 1.15; O(l) -0.90 2.65 1.14; O(l) -3.57 -2.08 1.15"}}, "doubts": ["Some of these results are doubtful; see the notes after them."], "notes_on_the_results": {"doubts": ["On PET-MAD 9 of 40 starts of H2* on the clean face broke up, so it may split as it lands. Its state is only the lowest that stayed whole."]}, "run_times": ["a search for a fragment's layers with the learned potential PET-MAD (82 atoms): 707 s on 16 vCPUs (AMD EPYC).", "anneals by molecular dynamics, and relaxations with a learned potential, and not DFT (72 atoms): 100 s on one shared H100.", "relaxations with a learned potential, and not DFT (72 atoms): 1 s on one shared H100.", "rev-vdW-DF2 relaxation of a slab in our DFT code, 4 runs (72 atoms): 32 to 37 s each on 16 vCPUs (AMD EPYC).", "rev-vdW-DF2 single point on a slab in our DFT code, with a search for lower electronic states, 3 runs (72 to 74 atoms): 19 to 261 s each on 16 vCPUs (AMD EPYC).", "a search for a fragment's poses with the learned potential PET-MAD (66 atoms): 158 s on 16 vCPUs (AMD EPYC).", "a search for a step's saddles with the learned potential PET-MAD, 2 runs (66 to 74 atoms): 365 to 659 s each on 16 vCPUs (AMD EPYC).", "a search for a fragment's poses among spectators with the learned potential PET-MAD (74 atoms): 216 s on 16 vCPUs (AMD EPYC).", "rev-vdW-DF2 search for a saddle and its ends in our DFT code, with the learned potential PET-MAD choosing the steps (74 atoms): 475 s on 16 vCPUs (AMD EPYC).", "r²SCAN+rVV10 single point on a slab in our DFT code, with a search for lower electronic states, 2 runs (72 to 74 atoms): 129 to 132 s each on 16 vCPUs (AMD EPYC).", "optB88-vdW single point on a slab in our DFT code, with a search for lower electronic states, 2 runs (72 to 74 atoms): 36 to 37 s each on 16 vCPUs (AMD EPYC).", "RPBE single point on a slab in our DFT code, with a search for lower electronic states, 2 runs (72 to 74 atoms): 29 to 31 s each on 16 vCPUs (AMD EPYC).", "rev-vdW-DF2 force constants of an adsorbate by finite differences in our DFT code (74 atoms): 119 s on 16 vCPUs (AMD EPYC)."]}